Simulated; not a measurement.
{"formula": "RbPuWO6", "space_group": "Imma", "property": "refractive index and optical absorption", "method": {"name": "r²SCAN by independent particles, moved to HSE06's gap, without excitons, local fields, phonons or spin–orbit coupling", "program": "dft", "known_error": "We have no test on magnets, and in our tests on 54 other crystals with direct gaps over 1.2 eV, it missed the refractive index measured below the gap by 3% on average."}, "notes": ["Spin–orbit coupling, which is left out, splits a partly filled f shell, and may change the gap and this spectrum markedly.", "The onsets share the error of HSE06's gap. We have no test on such magnets, and in our tests on four magnetic dioxides of actinides HSE06 missed the measured gap by 0.3 eV on average.", "The remaining notes are on the crystal's structure and ground state.", "A partly filled 5f shell has several states in r²SCAN, and a calculation can end in one that is up to 0.1 eV per atom above the lowest, with another gap and another ranking of the magnetic orders.", "r²SCAN puts the filled 5f levels of plutonium too high and the empty ones too low, so the real gap may be much wider than r²SCAN's, as it was by 1.5 to 2 eV in our tests of three dioxides.", "With spin–orbit coupling a gap in r²SCAN is usually too narrow, so it needn't be nearer the real one than the gap without.", "r²SCAN can choose the wrong magnetic order, or give one to a crystal that really has none."], "caution": "Some of these results are doubtful; see the notes after them.", "values": {"refractive_index_at_long_wavelengths": 2.17, "electronic_permittivity": 4.72, "refractive_index_at_589_nm": 2.32, "refractive_index_at_589_nm_by_polarisation": {"along a": 2.22, "along b": 2.44, "along c": 2.29}, "birefringence_at_long_wavelengths": 0.135, "birefringence_at_589_nm": 0.223, "abbe_number": null, "onset_of_direct_absorption_at_1_per_μm_eV": 2.52, "onset_above_band_gap_eV": 0.15, "onset_of_direct_absorption_at_10_per_μm_eV": 3.0, "direct_absorption_at_589_nm_per_μm": 0, "efficiency_of_an_ideal_solar_cell_0.5_μm_thick_by_direct_absorption_percent": 11.1}, "structure": {"cell": {"a": 7.416, "b": 7.664, "c": 10.718}, "sites": [["Rb", "4e", 0, 0.25, 0.6188], ["Pu", "4a", 0, 0, 0], ["W", "4c", 0.25, 0.25, 0.25], ["O", "4e", 0, 0.25, 0.2951], ["O", "4e", 0, 0.25, 0.921], ["O", "16j", 0.2066, 0.0727, 0.1291]], "relaxed_in": "r²SCAN", "starting_structure": "a calculated one from the Alexandria database"}, "ground_state": {"method": "r²SCAN", "program": "dft", "energy_above_hull_meV_per_atom": 81, "magnetic_order": "antiferromagnetic"}, "notes_on_the_results": {"notes": ["Every transition is moved up by 1.29 eV, which makes the least direct gap 2.37 eV, as in HSE06. That is also its band gap.", "The transition across r²SCAN's least direct gap is forbidden or nearly so: its Kane energy 2|p|²/m is under 0.01 eV. The first transition at that point whose mean Kane energy is 1 eV or more lies 2.22 eV higher.", "Some polarisation reaches 1 per μm at 2.49 eV, and at 2.92 eV all of them do, a spread of 0.43 eV. By axis, it is first reached at 2.65 eV along a, 2.49 eV along b and 2.62 eV along c.", "Up to 9 eV, the mean ε₂, smoothed by 0.1 eV, has peaks of 2.1 at 3.2 eV and 6.0 at 5.8 eV.", "The mean index rises by 0.1864 from 656 to 486 nm, for an Abbe number of 7.1, which doesn't count, since the crystal absorbs at or near those wavelengths.", "Sunlight (AM1.5G) offers 7.9 mA/cm² above the band gap of 2.37 eV, of which a film 500 nm thick on a mirror, with no reflection at its front, absorbs 5.9. With only the radiative loss of a perfect absorber with that gap, a film's efficiency would be 11.1%. That is as uncertain as the absorption near the edge.", "The shift exceeds the gap that it corrects, so the strength of the absorption near the edge is uncertain. Where that absorption is strong, the index is uncertain too, even at long wavelengths. In a magnet one shift for all transitions is crude, and those within an ion's own shell, which colour many such crystals, are missing. Its magnetic order, with its orbitals, has less symmetry than the given structure, and so adds to any difference between polarisations. Domains, or warmth, would average that part out. With Pu, spin–orbit coupling could lower the edge by anything from almost nothing to about 1.2 eV, and no value from this spectrum is corrected for that. If p, d or f levels of Pu and W form a band edge, spin–orbit coupling mixes them, which can brighten a weak or forbidden transition, though not one that parity forbids, and can shrink the spread between polarisations. r²SCAN misplaces the f levels of Pu, so the transitions from or to them are unreliable.", "The order of its spins splits polarisations that the given structure makes alike, so the spread of the onsets is unsure, and the birefringence may owe something to that order.", "The remaining notes are on the crystal's structure and ground state.", "The ground state's moments on plutonium are the spins alone, without the orbital moments that spin–orbit coupling brings. The real moments on plutonium, and their order, may be quite different, or they may vanish.", "In its magnetic order, a distortion shifts atoms by up to 0.06 Å, which is averaged out in the structure that is given.", "The ground state's band edges weren't searched for again with spin–orbit coupling, so its gap with that may be too wide."]}, "run_times": {"this_property": ["HSE06 single point with band energies, 2 runs (36 atoms, 15 k-points, bands at 5 k-points, spin-polarised): 24 to 30 min each on 32 vCPUs (Intel Xeon).", "PBEsol+U single point, with its SCF unconverged (36 atoms, 4 k-points, spin-polarised): 90 s on 4 vCPUs (Intel Xeon).", "PBEsol+U single point, 2 runs (36 atoms, 4 k-points, spin-polarised): 32 s to 8.7 min each on 4 vCPUs (Intel Xeon).", "PBEsol+U search for the lowest filling of the orbitals (36 atoms, 4 k-points, spin-polarised, light settings): 9.2 min on 4 vCPUs (Intel Xeon).", "r²SCAN single point with independent-particle optics, 2 runs (36 atoms, 64 k-points, spin-polarised): 4.7 min (1 k-point for the optics, 116 empty bands) and 83 min (191 empty bands, k·p interpolation between the k-points) on 16 vCPUs (Intel Xeon).", "Together these used 53 vCPU-hours."]}}